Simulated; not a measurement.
{"formula": "MgZn2O3", "space_group": "Cc", "property": "Raman spectrum", "method": {"name": "harmonic modes at Γ, from force constants, Born charges and Raman tensors by perturbation theory in r²SCAN, with Placzek's formula for a powder's areas at 532 nm and 300 K, off resonance", "program": "The DFT code, with our own scripts for the modes, their symmetries and their areas", "known_error": "In our tests on 40 insulators, half of 110 measured Raman lines were met within 1.4%, and nine in ten within 7%; the line of largest area was the one that is measured strongest in 8 of 10 crystals (whose spectra we took from memory), and no efficiency was set against a measured one."}, "notes": ["Strongest means of largest area. Widths aren't calculated, and a narrow line may stand taller.", "Only a few kinds of bond are examined in naming a mode's motion, so it may also stretch others.", "Stability away from Γ wasn't calculated.", "The remaining notes are on the crystal's structure and ground state.", "The gap of an oxide of Zn, Cd, In or tetravalent Sn in r²SCAN is often half the real one."], "caution": "Some of these results are doubtful; see the notes after them.", "values": {"lines_allowed_by_symmetry": 33, "strongest_line_cm-1": 160, "strongest_line_percent_of_area": 12, "strongest_line_efficiency_1e-9_per_cm_per_sr": 3.7, "total_efficiency_1e-9_per_cm_per_sr": 32, "lines": [{"frequency_cm-1": 100, "symmetry": "A′", "area_percent_of_strongest": 22, "kinetic_energy_and_motion": "Zn 77%, O 16%"}, {"frequency_cm-1": 100, "symmetry": "A″", "area_percent_of_strongest": 1, "kinetic_energy_and_motion": "Zn 77%, O 16%"}, {"frequency_cm-1": 123, "symmetry": "A′", "area_percent_of_strongest": 27, "kinetic_energy_and_motion": "Zn 85%"}, {"frequency_cm-1": 132, "symmetry": "A″", "area_percent_of_strongest": 20, "kinetic_energy_and_motion": "Zn 84%"}, {"frequency_cm-1": 149, "symmetry": "A″", "area_percent_of_strongest": 1, "kinetic_energy_and_motion": "Zn 73%"}, {"frequency_cm-1": 160, "symmetry": "A′", "area_percent_of_strongest": 100, "kinetic_energy_and_motion": "Zn 68%, Mg 17%, O 15%"}, {"frequency_cm-1": 183, "symmetry": "A′", "area_percent_of_strongest": 47, "kinetic_energy_and_motion": "Zn 84%"}, {"frequency_cm-1": 191, "symmetry": "A″", "area_percent_of_strongest": 15, "kinetic_energy_and_motion": "Zn 83%"}, {"frequency_cm-1": 210, "symmetry": "A″", "area_percent_of_strongest": 41, "kinetic_energy_and_motion": "Zn 77%"}, {"frequency_cm-1": 228, "symmetry": "A′", "area_percent_of_strongest": 56, "kinetic_energy_and_motion": "Zn 44%, Mg 35%, O 21%"}, {"frequency_cm-1": 285, "symmetry": "A″", "area_percent_of_strongest": 8, "kinetic_energy_and_motion": "Zn 49%, Mg 33%, O 18%"}, {"frequency_cm-1": 304, "symmetry": "A″", "area_percent_of_strongest": 5, "kinetic_energy_and_motion": "Mg 41%, Zn 40%, O 18%"}, {"frequency_cm-1": 310, "symmetry": "A′", "area_percent_of_strongest": 5, "kinetic_energy_and_motion": "Zn 40%, Mg 38%, O 22%"}, {"frequency_cm-1": 321, "symmetry": "A′", "area_percent_of_strongest": 3, "kinetic_energy_and_motion": "Mg 46%, Zn 31%, O 23%"}, {"frequency_cm-1": 373, "symmetry": "A″", "area_percent_of_strongest": 8, "kinetic_energy_and_motion": "Mg 50%, O 28%, Zn 22%"}, {"frequency_cm-1": 410, "symmetry": "A′", "area_percent_of_strongest": 87, "kinetic_energy_and_motion": "O 83%; stretches Zn–O"}, {"frequency_cm-1": 424, "symmetry": "A″", "area_percent_of_strongest": 84, "kinetic_energy_and_motion": "O 81%; stretches Zn–O"}, {"frequency_cm-1": 428, "symmetry": "A′", "area_percent_of_strongest": 67, "kinetic_energy_and_motion": "O 81%; stretches Zn–O"}, {"frequency_cm-1": 445, "symmetry": "A″", "area_percent_of_strongest": 4, "kinetic_energy_and_motion": "O 80%; stretches Zn–O"}, {"frequency_cm-1": 454, "symmetry": "A′", "area_percent_of_strongest": 19, "kinetic_energy_and_motion": "O 82%; stretches Zn–O"}, {"frequency_cm-1": 466, "symmetry": "A′", "area_percent_of_strongest": 35, "kinetic_energy_and_motion": "O 80%; stretches Zn–O"}, {"frequency_cm-1": 474, "symmetry": "A″", "area_percent_of_strongest": 13, "kinetic_energy_and_motion": "O 85%; stretches Zn–O"}, {"frequency_cm-1": 507, "symmetry": "A′", "area_percent_of_strongest": 20, "kinetic_energy_and_motion": "O 83%; stretches Zn–O and Mg–O"}, {"frequency_cm-1": 510, "symmetry": "A″", "area_percent_of_strongest": 10, "kinetic_energy_and_motion": "O 77%, Mg 21%; stretches Zn–O and Mg–O"}, {"frequency_cm-1": 515, "symmetry": "A″", "area_percent_of_strongest": 4, "kinetic_energy_and_motion": "O 90%; stretches Mg–O and Zn–O"}, {"frequency_cm-1": 521, "symmetry": "A′", "area_percent_of_strongest": 23, "kinetic_energy_and_motion": "O 96%; stretches Zn–O"}, {"frequency_cm-1": 523, "symmetry": "A″", "area_percent_of_strongest": 36, "kinetic_energy_and_motion": "O 91%; stretches Zn–O"}, {"frequency_cm-1": 526, "symmetry": "A′", "area_percent_of_strongest": 47, "kinetic_energy_and_motion": "O 79%, Mg 20%; stretches Mg–O"}, {"frequency_cm-1": 540, "symmetry": "A″", "area_percent_of_strongest": 6, "kinetic_energy_and_motion": "O 80%, Mg 19%; stretches Mg–O and Zn–O"}, {"frequency_cm-1": 543, "symmetry": "A′", "area_percent_of_strongest": 10, "kinetic_energy_and_motion": "O 78%, Mg 21%; stretches Mg–O"}, {"frequency_cm-1": 545, "symmetry": "A″", "area_percent_of_strongest": 7, "kinetic_energy_and_motion": "O 76%, Mg 23%; stretches Mg–O"}, {"frequency_cm-1": 551, "symmetry": "A′", "area_percent_of_strongest": 16, "kinetic_energy_and_motion": "O 73%, Mg 27%; stretches Mg–O"}, {"frequency_cm-1": 557, "symmetry": "A″", "area_percent_of_strongest": "<1", "kinetic_energy_and_motion": "O 90%; stretches Zn–O and Mg–O"}], "optical_modes_by_where_symmetry_allows_them": {"Raman and infrared": "16A′ + 17A″"}, "mean_electronic_permittivity": 3.69}, "structure": {"cell": {"a": 5.576, "b": 9.65, "c": 5.587, "beta": 109.62}, "sites": [["Mg", "4a", 0, 0.0844, 0], ["Zn", "4a", 0.0005, 0.2495, 0.5022], ["Zn", "4a", 0.0031, 0.4174, 0.0023], ["O", "4a", 0.3742, 0.0837, 0.1265], ["O", "4a", 0.377, 0.25, 0.6264], ["O", "4a", 0.3783, 0.4184, 0.1275]], "relaxed_in": "r²SCAN", "starting_structure": "a calculated one from the Alexandria database"}, "ground_state": {"method": "r²SCAN", "program": "dft", "energy_above_hull_meV_per_atom": 47, "magnetic_order": "none"}, "notes_on_the_results": {"notes": ["The line at 410 cm⁻¹ is 87% as strong as the strongest, so a small error could make them change places.", "In the vibration at 160 cm⁻¹, with the largest move of an atom taken as 0.1 Å, the first-order changes of length include −0.03 to +0.04 Å for Zn–O (1.97 to 1.98 Å long).", "For the three strongest lines, the sites with at least 15% of the kinetic energy are: Zn2 (44%), Zn1 (24%) and Mg (17%) in the A′ line at 160 cm⁻¹; O2 (46%) and O1 (36%) in the A′ line at 410 cm⁻¹; O1 (38%), O2 (26%) and O3 (17%) in the A″ line at 424 cm⁻¹. An element's sites are numbered in the structure's order.", "With a least direct gap of only 2.03 eV in r²SCAN, the Raman strengths are rough, and in our test a gap of 1.2 eV gave ZnO the wrong strongest line. They grow fast as a gap narrows, so any error in the gap shows in them, and a laser of 2.33 eV that is near the real gap, or above it, gives other strengths, by resonance.", "Polar modes are given at their transverse frequencies, with only the Raman area that is scattered within about 15 cm⁻¹ of those. Their longitudinal and oblique waves scatter at other frequencies, up to 637 cm⁻¹, and are left out of the lines, the total and the shares."]}, "run_times": {"this_property": ["r²SCAN DFPT Γ-point phonons, permittivity and Born charges with their ground state (12 atoms, 96 k-points, further k-points of its own for the field's response): 63 s on 16 vCPUs (AMD EPYC).", "r²SCAN DFPT Raman tensors and χ⁽²⁾ with their ground state (12 atoms, 4×4×4 k-mesh, 6×6×6 k-mesh for the density and further k-points of its own for the field's response): 3.2 min on 16 vCPUs (AMD EPYC).", "Together these used 68 vCPU-minutes."]}}